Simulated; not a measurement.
{"formula": "Hf3VZn8", "space_group": "R3m", "property": "magnetic moments under pressure", "method": {"name": "r²SCAN, from cells of slightly less and more volume with the shape and atoms relaxed, at 0 K", "program": "dft", "known_error": "In our tests of r²SCAN on three strongly magnetic metals, the net moment's fall with pressure was within 12% of the measured one in two of them, but three times too small in YFe₂, and in 29 crystals whose d ln m/d ln V was 1 or more, another meta-GGA found no magnetic order in half, and typically differed by a factor of two in the rest."}, "notes": ["The values leave out spin–orbit coupling.", "The remaining notes are on the crystal's structure and ground state.", "r²SCAN can give a metal moments that are too large, or that the real one lacks, and can choose the wrong order."], "values": {"log_moment_slope_with_log_volume": 0.7, "hydrostatic_bulk_modulus_GPa": 122}, "structure": {"cell": {"a": 5.084, "c": 25.059}, "sites": [["Hf", "3a", 0, 0, 0], ["Hf", "3a", 0, 0, 0.127], ["Hf", "3a", 0, 0, 0.5054], ["V", "3a", 0, 0, 0.6282], ["Zn", "3a", 0, 0, 0.3149], ["Zn", "3a", 0, 0, 0.815], ["Zn", "9b", 0.1669, 0.8331, 0.3978], ["Zn", "9b", 0.1669, 0.8331, 0.8985]], "relaxed_in": "r²SCAN", "starting_structure": "a calculated one, made by putting other elements into a structure from the Materials Project or the Crystallography Open Database and relaxing it with the learned potential PET-OMat"}, "ground_state": {"method": "r²SCAN", "program": "dft", "energy_above_hull_meV_per_atom": 3, "magnetic_order": "ferromagnetic"}, "notes_on_the_results": {"notes": ["With 2% less and more volume (steps of 0.02 in ln V), and the shape and atoms relaxed, in the same magnetic order, the pressure changes by +2.55 and −2.33 GPa, which is a bulk modulus of 122 GPa. Each 1% of volume changes a by 0.33% and c by 0.33%.", "The integral of the spin density's size, which is 0.44 μB per atom, changes by −1.40% when squeezed and by +1.38% when stretched, so d ln m/d ln V is 0.70. The net moment changes by −0.018 and +0.018 μB per formula unit."]}, "run_times": {"this_property": ["r²SCAN relaxation in a fixed cell, 5 runs (12 atoms, 500 k-points, spin-polarised): from 22 s (1 step) to 96 s (3 steps) on 16 vCPUs, summing to 4.8 min."]}}